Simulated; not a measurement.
{"formula": "UV3O10", "space_group": "P-1", "property": "surface energy and band edges", "of": {"face": "(0 1 1)", "termination": "O, with O at 0.13 Å, O at 0.58 Å and UV at 1.25 Å beneath it as cut"}, "method": {"name": "r²SCAN+U (U = 1 eV on uranium and 1 eV on V) on a slab", "program": "dft"}, "notes": ["The cut isn't flat, but goes round some atoms.", "The cut breaks 6.7 V–O (1.91 to 1.94 Å) and 3.3 U–O (2.48 Å) bonds per nm², for the two new faces together.", "In the slab, the orbitals that have a U started from the crystal's own filling. The free atoms were slightly shaken. The outer ions' other fillings weren't searched, and one may lie lower.", "The slab is bare and stoichiometric. A learned potential (PET-OMat) chose its cut and starting positions, from which r²SCAN+U relaxed it.", "The values leave out spin–orbit coupling.", "The remaining notes are on the crystal's structure and ground state.", "r²SCAN+U can choose the wrong magnetic order, or give one to a crystal that really has none.", "A U can give moments to a compound with one d electron that really has none, as it does the metal SrVO₃, and VO₂, whose ions really pair.", "With a U, an order of the d orbitals can distort a crystal far more than it really does."], "caution": "Some of these results are doubtful; see the notes after them.", "values": {"surface_energy_J_per_m2": null, "ionisation_energy_eV": null, "electron_affinity_eV": null}, "structure": {"cell": {"a": 6.908, "b": 6.949, "c": 8.864, "alpha": 67.01, "beta": 79.17, "gamma": 60.44}, "sites": [["U", "2i", 0.2491, 0.3811, 0.2495], ["V", "2i", 0.2419, 0.1099, 0.8069], ["V", "2i", 0.2531, 0.6631, 0.6957], ["V", "2i", 0.2537, 0.8789, 0.2571], ["O", "2i", 0.0368, 0.1905, 0.2484], ["O", "2i", 0.0436, 0.7959, 0.2387], ["O", "2i", 0.1728, 0.4071, 0.755], ["O", "2i", 0.2413, 0.7628, 0.4929], ["O", "2i", 0.242, 0.2756, 0.4668], ["O", "2i", 0.2568, 0.9974, 0.0057], ["O", "2i", 0.2576, 0.4854, 0.0326], ["O", "2i", 0.3311, 0.8405, 0.7431], ["O", "2i", 0.4558, 0.9708, 0.2484], ["O", "2i", 0.4622, 0.5676, 0.2594]], "relaxed_in": "r²SCAN+U (U = 1 eV on uranium and 1 eV on V)", "starting_structure": "a calculated one from the Materials Project", "slab": {"atoms": 112, "thickness_A": 11.3, "surface_cell": {"a": 8.87, "b": 13.82, "gamma": 101.5}}}, "ground_state": {"method": "r²SCAN+U", "program": "dft", "energy_above_hull_meV_per_atom": 0, "magnetic_order": "antiferromagnetic"}, "notes_on_the_results": {"notes": ["The slab, or the cell that it's set against, may not have kept the crystal's state of spins and orbitals. So its figures are unreliable, and none is given as a value.", "The remaining notes are on the crystal's structure and ground state.", "The crystal's relaxation began in space group Fddd with 28 atoms in the primitive cell, and didn't keep that symmetry."], "on_the_method": {"known_error": "None applies, since it gives no value."}}, "run_times": {"this_property": ["The learned potential PET-OMat, first guess at the structure, which DFT may not use (56 atoms): 14 s on 4 vCPUs (Intel Xeon).", "The learned potential PET-OMat, screening and relaxations of candidate slabs, 6 runs: from 9 s (at most 96 atoms) to 16 min (at most 200 atoms, 12 faces) on 16 vCPUs (Intel Xeon), summing to 28 min.", "r²SCAN+U relaxation in a fixed cell, 6 runs (spin-polarised, cell with vacuum): from 48 min (112 atoms, 6 k-points, 10 steps) to 6.0 h (168 atoms, 6 k-points, 13 steps) on 32 vCPUs, summing to 20 h.", "r²SCAN+U relaxation in a fixed cell, 3 runs (56 atoms, spin-polarised): from 2.2 h (72 k-points, 11 steps) to 3.7 h (72 k-points, 13 steps) on 16 vCPUs (Intel Xeon), summing to 8.7 h.", "r²SCAN+U single point, 5 runs (spin-polarised): from 3.1 min (56 atoms, 75 k-points) to 25 min (112 atoms, 4 k-points, cell with vacuum) on 16 vCPUs, summing to 51 min.", "r²SCAN+U single point, 6 runs (spin-polarised, cell with vacuum): from 11 min (112 atoms, 12 k-points) to 46 min (168 atoms, 12 k-points) on 32 vCPUs, summing to 2.8 h.", "r²SCAN+U single point with band energies, out of memory, 2 runs (168 atoms, bands at 17 k-points, spin-polarised, cell with vacuum): 40 min (15 k-points) and 51 min (12 k-points) on 32 vCPUs (Intel Xeon).", "HSE06 single point with band energies (56 atoms, 12 k-points, bands at 10 k-points, spin-polarised): 49 min on 32 vCPUs (Intel Xeon).", "r²SCAN+U single point with band energies, 2 runs (56 atoms, bands at 1 k-point, spin-polarised): 1.7 min (12 k-points) and 3.7 min (32 k-points) on 16 vCPUs (Intel Xeon).", "HSE06 single point, 2 runs (112 atoms, spin-polarised, cell with vacuum): 4.0 h (4 k-points) and 5.8 h (6 k-points) on 32 vCPUs (Intel Xeon).", "r²SCAN+U relaxation in a fixed cell, with its SCF unconverged (112 atoms, 6 k-points, spin-polarised, cell with vacuum, 2 steps): 79 min on 32 vCPUs (Intel Xeon).", "r²SCAN+U relaxation in a fixed cell, out of memory (112 atoms, 6 k-points, spin-polarised, cell with vacuum): 11 s on 32 vCPUs (Intel Xeon).", "Together these used 1337 vCPU-hours.", "These runs were for 4 cuts of its faces together."]}}